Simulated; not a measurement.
{"formula": "Cu2ZnSbS4", "space_group": "I-42m", "property": "relaxed structure and formation energy", "method": {"name": "r²SCAN", "program": "dft", "known_error": "On compounds other than oxides and halides in our tests, it missed measured formation enthalpies by 0.06 eV per atom and volumes by 1.6% on average. Its competing phases and elements may have used any of our builds. Put on one zero, their energies agreed within 0.13 meV per atom in nine of ten, but about one magnetic run in fifty ended in another state."}, "notes": ["A learned potential took the relaxation's first steps, and DFT finished it. No distortion of lower symmetry was looked for, except any that an order of spins or orbitals brings, so the crystal may be unstable against one.", "The values with spin–orbit coupling rest on a further run, with no atom moved. All the others leave it out.", "The hull is built from a list of measured and predicted phases of these elements, in the same method. Most of those were relaxed by a learned potential and then loosely by DFT, which in a few left the potential's cell as it was.", "In our tests the cohesive energies of 22 transition metals missed by 0.4 eV per atom on average, and a compound carries its elements' errors in proportion.", "The states at the Fermi level are averaged over about 0.1 eV.", "Our list of phases has no other structure of this formula, so none was compared."], "structure": {"cell": {"a": 5.49, "c": 10.847}, "sites": [["Cu", "4d", 0, 0.5, 0.25], ["Zn", "2a", 0, 0, 0], ["Sb", "2b", 0, 0, 0.5], ["S", "8i", 0.2323, 0.2323, 0.1373]], "relaxed_in": "r²SCAN", "before_relaxation": {"source": "a calculated one from the Open Quantum Materials Database", "space_group": "I-42m", "cell": {"a": 5.507, "c": 10.981}, "sites": [["Cu", "4d", 0, 0.5, 0.25], ["Zn", "2a", 0, 0, 0], ["Sb", "2b", 0, 0, 0.5], ["S", "8i", 0.2328, 0.2328, 0.1375]]}}, "values": {"formation_energy_eV_per_atom": -0.396, "energy_above_hull_meV_per_atom": 101, "cohesive_energy_eV_per_atom": 3.35, "band_gap_eV": 0.0, "states_at_fermi_level_per_eV_per_atom": 0.41, "unenhanced_sommerfeld_coefficient_mJ_per_K2_per_mol_of_atoms": 0.97, "density_g_per_cm3": 4.49, "volume_Å3_per_atom": 20.43, "magnetic_order": "none", "formation_energy_with_spin_orbit_eV_per_atom": -0.393, "band_gap_with_spin_orbit_eV": 0.0, "states_at_fermi_level_with_spin_orbit_per_eV_per_atom": 0.41, "dimensions_of_bonding": 3, "is_polar": false, "nearest_neighbours_Å": {"Cu–S": 2.3, "Zn–S": 2.34, "Sb–S": 2.56}, "neighbours": {"Cu": "4 S at 2.30 Å [CuS₄ tetrahedron, angles 106 to 116°]", "Zn": "4 S at 2.34 Å [ZnS₄ tetrahedron, angles 101 to 114°]", "Sb": "4 S at 2.56 Å [SbS₄ tetrahedron]", "S": "2 Cu at 2.30 Å, 1 Zn at 2.34 Å and 1 Sb at 2.56 Å"}, "shortest_distances_of_other_pairs_Å": {"Cu–Zn": 3.86, "Cu–Sb": 3.86, "Cu–Cu": 3.88, "Zn–Sb": 3.88}, "lowest_mixture_of_other_formulas": [{"formula": "Cu9Sb4S12", "space_group": "R3", "share_of_atoms": 0.694, "formation_energy_eV_per_atom": -0.347, "structure_is_by_analogy": true}, {"formula": "ZnS", "space_group": "F-43m", "share_of_atoms": 0.25, "formation_energy_eV_per_atom": -0.982, "structure_is_from": "the Materials Project"}, {"formula": "Sb2S3", "space_group": "Pnma", "share_of_atoms": 0.035, "formation_energy_eV_per_atom": -0.304, "structure_is_from": "the Materials Project"}, {"formula": "S", "share_of_atoms": 0.021}], "energy_above_that_mixture_meV_per_atom": 101}, "notes_on_the_results": {"notes": ["Through its 4 S, Cu shares corners with 4 Cu (Cu–S–Cu 115°), 4 Zn and 4 Sb. Through its 4 S, Zn shares corners with 8 Cu and 4 Sb. Through its 4 S, Sb shares corners with 8 Cu and 4 Zn.", "The formation energy is relative to fcc Cu, hcp Zn, rhombohedral Sb and orthorhombic S₈.", "No lower state came from starting with parallel or opposed spins. The first, coarse run had moments, which died in the relaxation."]}, "run_times": {"relaxation_and_ground_state": ["The learned potential PET-MAD, first guess at the structure, which DFT may not use (8 atoms): 12 s on 4 vCPUs (Intel Xeon).", "r²SCAN single point, 10 runs: from 9 s (8 atoms, 200 k-points, light settings) to 26 s (16 atoms, 100 k-points, spin-polarised, light settings) on 4 vCPUs (AMD EPYC), summing to 2.7 min.", "r²SCAN single point, 2 runs (16 atoms, 128 k-points, spin-polarised, light settings): 13 to 15 s each on 16 vCPUs (AMD EPYC).", "r²SCAN relaxation, 2 runs (8 atoms, 245 k-points, spin-polarised, 5 steps): 13 to 15 s each on 16 vCPUs (AMD EPYC).", "r²SCAN single point with band energies (8 atoms, 245 k-points, bands at 153 k-points): 26 s on 4 vCPUs (AMD EPYC).", "r²SCAN single point with density of states (8 atoms, 147 k-points, 1,176-point k-mesh for the density of states): 17 s on 4 vCPUs (AMD EPYC).", "r²SCAN+SOC single point with density of states (8 atoms, 147 k-points, 1,176-point k-mesh for the density of states): 22 s on 16 vCPUs (AMD EPYC).", "Together these used 35 vCPU-minutes."]}}